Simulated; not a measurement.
{"formula": "ZrPdZn4", "space_group": "P6/mmm", "property": "relaxed structure and formation energy", "method": {"name": "r²SCAN", "program": "dft", "known_error": "On alloys and other crystals with few anions or none in our tests, it missed measured formation enthalpies by 0.05 eV per atom and volumes by 1.5% on average. Its competing phases and elements may have used any of our builds. Put on one zero, their energies agreed within 0.13 meV per atom in nine of ten, but about one magnetic run in fifty ended in another state."}, "notes": ["A learned potential took the relaxation's first steps, and DFT finished it. No distortion of lower symmetry was looked for, except any that an order of spins or orbitals brings, so the crystal may be unstable against one.", "The hull is built from a list of measured and predicted phases of these elements, in the same method. Most of those were relaxed by a learned potential and then loosely by DFT, which in a few left the potential's cell as it was.", "In our tests the cohesive energies of 22 transition metals missed by 0.4 eV per atom on average, and a compound carries its elements' errors in proportion.", "The states at the Fermi level are averaged over about 0.1 eV.", "The formation energy is relative to ω-Zr (lower in r²SCAN than its usual form), fcc Pd (ferromagnetic in r²SCAN, unlike the real metal; the moments lower that metal by about 10 meV per Pd atom) and hcp Zn.", "Our list of phases has no other structure of this formula, so none was compared."], "structure": {"cell": {"a": 4.27, "c": 5.855}, "sites": [["Zr", "1a", 0, 0, 0], ["Pd", "1b", 0, 0, 0.5], ["Zn", "4h", "1/3", "2/3", 0.269]], "relaxed_in": "r²SCAN", "before_relaxation": {"source": "a calculated one from the Alexandria database", "space_group": "P6/mmm", "cell": {"a": 4.337, "c": 5.852}, "sites": [["Zr", "1a", 0, 0, 0], ["Pd", "1b", 0, 0, 0.5], ["Zn", "4h", "1/3", "2/3", 0.2653]]}}, "values": {"formation_energy_eV_per_atom": -0.387, "energy_above_hull_meV_per_atom": 26, "cohesive_energy_eV_per_atom": 3.0, "band_gap_eV": 0.0, "states_at_fermi_level_per_eV_per_atom": 0.27, "unenhanced_sommerfeld_coefficient_mJ_per_K2_per_mol_of_atoms": 0.63, "density_g_per_cm3": 8.25, "volume_Å3_per_atom": 15.41, "magnetic_order": "none", "dimensions_of_bonding": 3, "is_polar": false, "nearest_neighbours_Å": {"Zn–Zn": 2.47, "Pd–Zn": 2.81, "Zr–Zn": 2.93}, "neighbours": {"Zr": "12 Zn at 2.93 Å and 2 Pd at 2.93 Å", "Pd": "12 Zn at 2.81 Å and 2 Zr at 2.93 Å", "Zn": "5 Zn (3 at 2.47, 1 at 2.70 and 1 at 3.15 Å), 3 Pd at 2.81 Å and 3 Zr at 2.93 Å"}, "lowest_mixture_of_other_formulas": [{"formula": "ZrZn3", "space_group": "P6_3/mmc", "share_of_atoms": 0.667, "formation_energy_eV_per_atom": -0.322, "structure_is_from": "the Materials Project"}, {"formula": "PdZn", "space_group": "P4/mmm", "share_of_atoms": 0.333, "formation_energy_eV_per_atom": -0.596, "structure_is_from": "the Materials Project"}], "energy_above_that_mixture_meV_per_atom": 26}, "notes_on_the_results": {"notes": ["No lower state came from starting with parallel or opposed spins."]}, "run_times": {"relaxation_and_ground_state": ["The learned potential PET-MAD, first guess at the structure, which DFT may not use (6 atoms): 13 s on 4 vCPUs (Intel Xeon).", "r²SCAN single point, 9 runs: from 4 s (6 atoms, 384 k-points, light settings) to 22 s (12 atoms, 192 k-points, spin-polarised, light settings) on 4 vCPUs (AMD EPYC), summing to 93 s.", "r²SCAN relaxation (6 atoms, 567 k-points, 5 steps): 13 s on 4 vCPUs (AMD EPYC).", "r²SCAN relaxation (6 atoms, 1,296 k-points, 4 steps): 8 s on 16 vCPUs (AMD EPYC).", "r²SCAN single point with band energies (6 atoms, 567 k-points, bands at 182 k-points): 10 s on 4 vCPUs (AMD EPYC).", "Together these used 11 vCPU-minutes."]}}